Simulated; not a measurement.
{"formula": "Sc4AgIn", "space_group": "C2/m", "property": "orbital make-up of the electronic states", "method": {"name": "r²SCAN, with Löwdin's projections of the states", "program": "our DFT code", "known_error": "In our tests on 61 crystals, our DFT code and VASP agreed within 0.05 eV on a centre and 1 point on a share nine times in ten, but another choice of orbitals often changes a share by 10 to 60% of itself, and typically moves a centre by 0.1 eV, or by 0.3 for an early metal's d and 0.7 for a metal's p."}, "notes": ["Our DFT code projects the states on free atoms' orbitals, made orthogonal by Löwdin's method, and our own script averages over energy, so counts and shares are approximate.", "A shell's centre is the mean energy of the middle 80% of its filled states, over all its element's atoms, and its marks are the means around their 10% and 90% points. Its count includes its share of the bonds, so a formally empty shell has one too.", "Energies are from the Fermi level, and states are counted down to −12 eV, or −17 for Sc 3d, In 5s and In 5p. A shell may have gaps between its marks, so its centre is a mean and needn't be a level. Weight in a distant band can pull a mark far out, and the centre too.", "Densities of states are of both spins, and are converged to about 5%, except beside narrow peaks and in dips. Those at the Fermi level are averaged over about 0.1 eV, so beside a steep edge they take in its tail.", "The rest of the states lies in shells that aren't named, such as most elements' outer s, or in no orbital, as between the atoms. Most metals' empty p shells aren't projected on, so their neighbours' counts and shares take in part of that weight.", "The d shell of Sc is wide enough to take in part of the neighbours' states, so its weight in the filled states and at the Fermi level can be too high.", "These states are calculated without spin–orbit coupling, which would split In 5p.", "The remaining notes are on the crystal's structure and ground state.", "r²SCAN can give a metal moments that are too large, or that the real one lacks, and can choose the wrong order."], "caution": "The crystal's structure or ground state is in some doubt; see the notes after the results.", "structure": {"cell": {"a": 11.22, "b": 3.51, "c": 7.208, "beta": 108.6}, "sites": [["Sc", "4i", 0.3389, 0, 0.6821], ["Sc", "4i", 0.3488, 0, 0.16], ["Ag", "2a", 0, 0, 0], ["In", "2c", 0, 0, 0.5]], "relaxed_in": "r²SCAN", "starting_structure": "a calculated one from the Alexandria database"}, "values": {"filled_shells": {"Sc 3d": {"electrons_per_atom": 1.8, "centre_eV": -1.3, "lower_mark_eV": -3.9, "upper_mark_eV": -0.3}, "Ag 4d": {"electrons_per_atom": 9.7, "centre_eV": -5.27, "lower_mark_eV": -5.6, "upper_mark_eV": -4.8}, "In 5s": {"electrons_per_atom": 1.3, "centre_eV": -5.89, "lower_mark_eV": -7.3, "upper_mark_eV": -2.9}, "In 5p": {"electrons_per_atom": 2.8, "centre_eV": -2.16, "lower_mark_eV": -4.9, "upper_mark_eV": -0.6}}, "states_at_the_fermi_level_per_eV_per_atom": 0.48, "mean_states_per_eV_per_atom_in_ranges_from_the_fermi_level": {"−1.5 to 0 eV": 0.8, "−0.3 to 0 eV": 0.46, "0 to 0.3 eV": 0.59, "0 to 1.5 eV": 1.21}, "shares_at_the_fermi_level_percent": {"Sc 3d": 74, "In 5p": 8, "Ag 4d": 2, "In 5s": 1, "the rest": 16}, "states_at_the_fermi_level_per_eV_per_atom_of_its_element": {"Sc 3d": 0.53, "Ag 4d": 0.058, "In 5s": 0.018, "In 5p": 0.23}}, "ground_state": {"method": "r²SCAN", "program": "our DFT code", "energy_above_hull_meV_per_atom": 67, "magnetic_order": "ferromagnetic"}, "notes_on_the_results": {"notes": ["Within 1.5 eV of the Fermi level the density of states, per eV and atom and averaged over about 0.1 eV, is highest (2.00) at +0.80 eV. Within 1.5 eV of the Fermi level it is lowest (0.44) at −0.10 eV.", "The remaining notes are on the crystal's structure and ground state.", "The crystal's relaxation moved far from the starting structure."]}, "run_times": {"this_property": ["Our DFT code, r²SCAN single point with density of states (6 atoms, 605 k-points, 4,000-point k-mesh for the density of states, spin-polarised): 2.0 min on 16 vCPUs (Intel Xeon)."]}}